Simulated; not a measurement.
{"formula": "ZnInF3", "space_group": "Pm-3m", "property": "orbital make-up of the electronic states", "method": {"name": "r²SCAN, with Löwdin's projections of the states", "program": "our DFT code", "known_error": "In our tests on 61 crystals, our DFT code and VASP agreed within 0.05 eV on a centre and 1 point on a share nine times in ten, but another choice of orbitals often changes a share by 10 to 60% of itself, and typically moves a centre by 0.1 eV, or by 0.3 for an early metal's d and 0.7 for a metal's p."}, "notes": ["Our DFT code projects the states on free atoms' orbitals, made orthogonal by Löwdin's method, and our own script averages over energy, so counts and shares are approximate.", "A shell's centre is the mean energy of the middle 80% of its filled states, over all its element's atoms, and its marks are the means around their 10% and 90% points. Its count includes its share of the bonds, so a formally empty shell has one too.", "What a shell has below the lowest energy that is counted, as in the 2s bands of N, O and F, is left out, so its count can be short.", "In our tests against measurement (in arXiv:1505.05245 and arXiv:2007.11150), r²SCAN put the d states of Zn and Cd 1.6 to 3.2 eV too high.", "Energies are from the valence-band top, and states are counted down to −12 eV, or −17 for Zn 3d and In 5s. A shell may have gaps between its marks, so its centre is a mean and needn't be a level. Weight in a distant band can pull a mark far out, and the centre too.", "The shares of the highest filled and the lowest empty state are means over any states that are degenerate with them. Those within 0.3 eV can differ, since a flatter band nearby can outweigh that state.", "The rest of the states lies in shells that aren't named, such as most elements' outer s, or in no orbital, as between the atoms. Most metals' empty p shells aren't projected on, so their neighbours' counts and shares take in part of that weight.", "These states are calculated without spin–orbit coupling, which would split In 5p.", "The remaining notes are on the crystal's structure and ground state.", "The gap of a halide in r²SCAN is typically 25 to 35% too narrow, by our tests."], "structure": {"cell": {"a": 4.116}, "sites": [["Zn", "1a", 0, 0, 0], ["In", "1b", 0.5, 0.5, 0.5], ["F", "3d", 0.5, 0, 0]], "relaxed_in": "r²SCAN", "starting_structure": "a calculated one from the Alexandria database"}, "values": {"filled_shells": {"Zn 3d": {"electrons_per_atom": 10.0, "centre_eV": -5.29, "lower_mark_eV": -6.8, "upper_mark_eV": -3.4}, "In 5s": {"electrons_per_atom": 1.9, "centre_eV": -1.4, "lower_mark_eV": -5.7, "upper_mark_eV": -0.2}, "In 5p": {"electrons_per_atom": 0.5, "centre_eV": -4.65, "lower_mark_eV": -6.3, "upper_mark_eV": -1.8}, "F 2p": {"electrons_per_atom": 5.7, "centre_eV": -4.57, "lower_mark_eV": -6.7, "upper_mark_eV": -3.0}}, "shares_within_0.3_eV_of_the_valence_band_top_percent": {"In 5s": 72, "F 2p": 26, "In 5p": 1, "the rest": 1}, "shares_within_0.3_eV_of_the_conduction_band_bottom_percent": {"In 5p": 68, "F 2p": 11, "In 5s": 1, "Zn 3d": 1, "the rest": 19}, "shares_of_the_highest_filled_state_percent": {"In 5s": 76, "F 2p": 24}, "shares_of_the_lowest_empty_state_percent": {"In 5p": 70, "F 2p": 10, "Zn 3d": 1, "the rest": 19}}, "ground_state": {"method": "r²SCAN", "program": "our DFT code", "energy_above_hull_meV_per_atom": 68, "magnetic_order": "none"}, "run_times": {"this_property": ["Our DFT code, r²SCAN single point with density of states (5 atoms, 6×6×6 k-mesh, 14×14×14 k-mesh for the density of states): 6 s on 4 vCPUs (AMD EPYC)."]}}